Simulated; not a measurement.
{"formula": "Rb2HgCdF6", "space_group": "Fm-3m", "property": "effective masses", "method": {"name": "r²SCAN without spin–orbit coupling or phonons, as the bare bands' conductivity masses, averaged over each edge's carriers at 300 K", "program": "The DFT code and BoltzTraP2 26.3.1", "known_error": "In our tests against HSE06 with spin–orbit coupling, r²SCAN's mean masses were 8% off for the electrons of 12 semiconductors and 13% off for the holes of nine, which were mostly too light."}, "notes": ["The distance to the next band is the least at one k-point, among the states within 0.1 eV of the edge.", "Spin–orbit coupling on its heavy atoms can change the masses markedly.", "The remaining notes are on the crystal's structure and ground state.", "The gap of a halide in r²SCAN is typically 25 to 35% too narrow, by our tests."], "values": {"electron_mass_mₑ": 0.45, "electron_density_of_states_mass_mₑ": 0.45, "effective_density_of_conduction_states_at_300_K_per_cm3": 7.5e+18, "conduction_bottom_at": "Γ", "distance_to_the_next_conduction_band_eV": 4.85, "hole_mass_mₑ": 1.0, "hole_density_of_states_mass_mₑ": 6.7, "effective_density_of_valence_states_at_300_K_per_cm3": 4.3e+20, "valence_top_at": "Γ", "distance_to_the_next_valence_band_eV": 0.0}, "structure": {"cell": {"a": 8.956}, "sites": [["Rb", "8c", 0.25, 0.25, 0.25], ["Hg", "4a", 0, 0, 0], ["Cd", "4b", 0.5, 0.5, 0.5], ["F", "24e", 0.2543, 0, 0]], "relaxed_in": "r²SCAN", "starting_structure": "a calculated one from the Alexandria database"}, "ground_state": {"method": "r²SCAN", "program": "dft", "energy_above_hull_meV_per_atom": 7, "magnetic_order": "none"}, "notes_on_the_results": {"notes": ["Two bands meet at the valence top, to within 5 meV."]}, "run_times": {"this_property": ["r²SCAN single point with band energies, 4 runs (10 atoms, 4×4×4 k-mesh): from 6 s (bands at 1 k-point) to 14 s (bands at 104 k-points) on 4 vCPUs, summing to 37 s.", "r²SCAN single point with band energies, 3 runs (10 atoms, 4×4×4 k-mesh): from 6 s (bands at 205 k-points) to 12 s (bands at 320 k-points) on 16 vCPUs (Intel Xeon), summing to 24 s.", "BoltzTraP2, band interpolation and Boltzmann transport (10 atoms, 3 bands, 328 irreducible k-points): 8 s on 4 vCPUs (AMD EPYC).", "Together these used 9.4 vCPU-minutes."]}}